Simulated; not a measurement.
{"formula": "In3AlSb4", "space_group": "P-43m", "property": "point defect", "of": {"defect": "Sn on In's site"}, "method": {"name": "DD-RSH-CAM supercell at one k-point, with the atoms held where r²SCAN+rVV10 left them after a search in PBEsol, and corrected for its size", "program": "VASP 6.6.1, with our DFT code for the band gap and the permittivities, and pydefect 0.10.1 for the correction", "known_error": "Seventeen donors' levels were 0.19 eV from measured ones on average, but the six deeper than 0.1 eV were 0.4 off and the worst 1.7."}, "notes": ["Charges from +1 to −1 were calculated, in a supercell of 48 atoms whose images lie 11.1 Å apart. There, at one mean-value k-point, away from Γ, VASP relaxed nine defect structures with PBEsol, and then, with r²SCAN+rVV10, the best at each charge that the defect held. A relaxation stops, often at its first step in the second functional, once it is predicted to gain under 4 meV more in the first or 8 meV in the second, and that gain is counted. One that runs out of steps may have up to 50 meV left. The size correction (after Kumagai and Oba) uses a static permittivity of 15.2.", "A DX centre isn't ruled out, since the search has missed that deep state of charge −1 in other such donors. Only the nearest neighbours are listed, so longer bonds may be left out.", "A shallow level's depth isn't the hybrid's own, since the model takes its mass and permittivity from the study in r²SCAN.", "The remaining notes are on the crystal's structure and ground state.", "Without spin–orbit coupling, a narrow gap in r²SCAN+rVV10 of a compound of Sb, Te, Hg or Tl can be too wide as well as too narrow.", "With spin–orbit coupling a gap in r²SCAN+rVV10 is usually too narrow, so it needn't be nearer the real one than the gap without."], "structure": {"cell": {"a": 6.427}, "sites": [["In", "3c", 0, 0.5, 0.5], ["Al", "1a", 0, 0, 0], ["Sb", "4e", 0.2415, 0.2415, 0.2415]], "relaxed_in": "r²SCAN+rVV10", "starting_structure": "an ordered model of a disordered alloy, made by putting other elements into a structure from the Materials Project or the Crystallography Open Database and relaxing it with the learned potential PET-OMat"}, "values": {"host_band_gap_eV": 0.92, "stable_charges": [1, 0], "transition_levels": [{"charges": "+1/0", "above_valence_band_eV": 0.92, "below_conduction_band_eV": 0.0, "kind": "shallow donor"}]}, "ground_state": {"method": "r²SCAN+rVV10", "program": "our DFT code", "energy_above_hull_meV_per_atom": 6, "magnetic_order": "none"}, "notes_on_the_results": {"notes": ["VASP then ran DD-RSH-CAM on two of the defect's structures and on the perfect cell, with the atoms held. Those are the states that were stable in r²SCAN or might become so, and the hybrid hasn't tested any other charge. The valence-band top is the perfect cell's highest level, moved by r²SCAN's step from its k-point to the true top, and the gap of 0.9 eV is DD-RSH-CAM's by our DFT code. These values leave out spin–orbit coupling, which narrows the ground state's gap by 0.21 eV. DD-RSH-CAM's share of exact exchange falls from 100% at short range to 8% at long range, which is the inverse of the crystal's electronic permittivity, and is half way between at 0.4 Å.", "As the Fermi level rises through the gap, the defect's charge goes from +1 to 0. (+1/0) is shallow: no deeper state of its electron was found, and a hydrogen-like model with a calculated band mass of 0.066 free-electron masses binds it by under 0.01 eV. No negative state was found to be stable in the gap.", "Counting from the valence-band top, the study from r²SCAN+rVV10's energies, in HSE06's gap of 0.8 eV, has (+1/0) shallow, under 0.01 eV from the conduction-band bottom by a hydrogen-like model.", "At a charge of +1, it has 4 Sb at 2.83 Å, where In had 4 Sb at 2.82 Å.", "The remaining notes are on the crystal's structure and ground state.", "Another structure of this formula, one built by analogy with a form of In₃GaSb₄, in space group I-42m, lies 5 meV per atom below the crystal."]}, "run_times": {"this_property": ["Our DFT code, r²SCAN DFPT permittivity and Born charges with their ground state (8 atoms, 128 k-points, 128-point k-mesh for the density and further k-points of its own for the field's response): 32 s on 16 vCPUs (AMD EPYC).", "Our DFT code, RPA@r²SCAN dielectric matrix at one q-point with its ground state (8 atoms, 4 k-points, 1,108 empty bands, 150 eV screening cutoff): 18 s on 16 vCPUs (AMD EPYC).", "Our DFT code, DD-RSH-CAM single point (8 atoms, 54 k-points): 34 s on 16 vCPUs (AMD EPYC).", "Our DFT code, DD-RSH-CAM's screened stand-in single point with band energies (8 atoms, 54 k-points, bands at 2 k-points): 49 s on 16 vCPUs (AMD EPYC).", "Our DFT code, r²SCAN single point, 2 runs (8 atoms): 11 s (32 k-points) and 18 s (128 k-points) on 4 vCPUs (Intel Xeon).", "Our DFT code, r²SCAN single point with band energies, 3 runs (8 atoms, 5×5×5 k-mesh): from 14 s (bands at 4 k-points) to 20 s (bands at 36 k-points) on 4 vCPUs (Intel Xeon), summing to 49 s.", "Our DFT code, HSE06 single point with band energies (8 atoms, 54 k-points, bands at 2 k-points): 29 s on 16 vCPUs (AMD EPYC).", "Our DFT code, r²SCAN DFPT Γ-point phonons, permittivity and Born charges with their ground state (8 atoms, 128 k-points, 128-point k-mesh for the density and further k-points of its own for the field's response): 39 s on 16 vCPUs (AMD EPYC).", "pydefect, finite-size charge corrections, 9 runs: 2 s each on 4 vCPUs (Intel Xeon), summing to 18 s.", "Its runs, timed or not, include those on the perfect crystal, and the semilocal search for the defect's structures."]}}